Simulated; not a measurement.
{"formula": "Hf4CuP", "space_group": "P4/mcc", "property": "surface energy and work function", "of": {"face": "(1 0 1)", "termination": "2 Hf, with CuP at 0.38 Å beneath it as cut"}, "method": {"name": "r²SCAN on a slab", "program": "dft", "known_error": "In our r²SCAN tests, work functions were 0.2 eV too low on average and up to 0.7 (37 faces of 16 crystals), and five elements' mean surface energies within 21% of measurement; compounds' are untested."}, "notes": ["The surface stress is rough: in our test on one face of a metal, it went from 0.8 to 1.9 N/m with the mesh and the thickness.", "The slab is bare and stoichiometric. A learned potential (PET-OMat) chose its cut and starting positions, from which r²SCAN relaxed it. A reconstruction may have been missed, and no other thickness was tried.", "The values leave out spin–orbit coupling."], "values": {"surface_energy_J_per_m2": 1.96, "work_function_eV": 3.61, "tensile_surface_stress_averaged_over_directions_N_per_m": 2.3, "outer_atoms_move_out_from_slab_middle_A": {"Hf": -0.17}}, "structure": {"cell": {"a": 6.44, "c": 5.225}, "sites": [["Hf", "8m", 0.159, 0.345, 0], ["Cu", "2a", 0, 0, 0.25], ["P", "2c", 0.5, 0.5, 0.25]], "relaxed_in": "r²SCAN", "starting_structure": "a calculated one from the Materials Project", "slab": {"atoms": 36, "thickness_A": 12.2, "surface_cell": {"a": 6.44, "b": 8.29, "gamma": 90.0}}}, "ground_state": {"method": "r²SCAN", "program": "dft", "energy_above_hull_meV_per_atom": 60, "magnetic_order": "none"}, "notes_on_the_results": {"notes": ["The cut breaks 33.7 Hf–Hf (2.86 to 3.46 Å), 7.5 Hf–Cu (2.77 Å), 7.5 Hf–P (2.74 Å), 1.9 Cu–Cu (2.61 Å) and 1.9 P–P (2.61 Å) bonds per nm², for the two new faces together."]}, "run_times": {"this_property": ["The learned potential PET-OMat, first guess at the structure, which DFT may not use (12 atoms): 7 s on 4 vCPUs (Intel Xeon).", "The learned potential PET-OMat, screening and relaxations of candidate slabs, 3 runs (at most 112 atoms): from 37 s (1 face) to 1.9 min (13 faces) on 16 vCPUs, summing to 3.3 min.", "r²SCAN relaxation in a fixed cell, 5 runs (cell with vacuum): from 40 s (24 atoms, 36 k-points, 5 steps) to 92 s (36 atoms, 30 k-points, 6 steps) on 16 vCPUs, summing to 5.3 min.", "r²SCAN single point, 10 runs: from 17 s (12 atoms, 1,053 k-points) to 2.3 min (48 atoms, 36 k-points, cell with vacuum) on 16 vCPUs, summing to 9.5 min.", "Together these used 4.8 vCPU-hours.", "These runs were for 5 cuts of its faces together."]}}